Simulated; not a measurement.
{"material": "amorphous Si₅₉Y₃₀Sr₁₁ oxide", "family": "silicate glasses and oxynitrides", "design": {"base": "Si", "second": "Y", "second_percent": 30, "third": "Sr", "third_percent": 11, "fourth": null, "fourth_percent": 0, "nitrogen": 0}, "nominal_atomic_percent": {"O": 63.5, "Si": 21.53, "Sr": 4.01, "Y": 10.95}, "method": "One cell of this glass, which learned potentials quenched from the melt and DFT then relaxed. One cell's values scatter about the glass's. Springs kept the hot anions from pairing. So fast a quench leaves more disorder than a real glass has, and the composition may really crystallise or unmix. VASP then calculated the cells in r²SCAN+rVV10 at one k-point, without spin. A cell counts as relaxed if no force is over 0.15 eV/Å. A learned potential proposes how the ions follow a strain or a field, and directions in which it slides are pinned. That can leave one cell's modulus a fifth too high. The moduli are Voigt's averages, an upper bound. Neighbours are counted within 1.32 times the cation's usual distance to its three nearest anions, and their means are over the cations. The mean bond length averages each kind of bond's median. The formation energy is from the elements' crystals and molecules, whose runs had their own cutoff and k-meshes, with no correction. The electrons' responses are plain r²SCAN's. The spectrum is of independent electrons on a finer mesh, with the empty bands raised by HSE06's shift. Tauc's line is fitted where α is 30,000 to 200,000 per cm, and no gap is given where it ends well below the cells' lowest transitions. The index is at 633 nm, from ε∞ in a finite field, with that spectrum's dispersion.", "check_against_measurements": {"summary": "Against measurements on dense films and bulk glasses of oxides and oxynitrides, this method's mean error, and its root-mean-square error in a change, were: density 1% low and 5% (45 cases); Young's modulus 18% low and 21% (29 cases); index 1% high and 3% (34 cases); dielectric constant κ 3% low and 37% (76 cases); Tauc gap 13% low and 23% (31 cases, and 1 with no value). Over amorphous materials of all sorts, they were 1% high and 2% for 50 bond lengths, and 1% high and 13% for 53 coordination numbers. No formation energy or thermal conductivity was compared.", "properties": {"density": {"bar": "met", "least_change_taken_as_resolved": "12%"}, "Young's modulus": {"bar": "missed, with an error in a change of 21% (23% among films), against a bar of 11% and 64% for predicting no change", "least_change_taken_as_resolved": "26%"}, "refractive index": {"bar": "missed, with an error in a change of 4.1% among films, against a bar of 3.5% and 19% for predicting no change", "least_change_taken_as_resolved": "7%"}, "dielectric constant κ": {"bar": "missed, with an error in a change of 37% (45% among films), against a bar of 15% and 90% for predicting no change", "least_change_taken_as_resolved": "45%"}, "Tauc gap": {"bar": "missed, with an error in a change of 23%, against a bar of 9% and 39% for predicting no change", "least_change_taken_as_resolved": "26%"}, "mean bond length": {"bar": "missed, with an error in a change of 2.7% among films, against a bar of 2% and 22% for predicting no change", "least_change_taken_as_resolved": "4%"}, "mean coordination number": {"bar": "missed, with an error in a change of 13% (15% among films), against a bar of 10% and 69% for predicting no change", "least_change_taken_as_resolved": "17%"}}}, "atoms_in_the_cell": {"O": 61, "Si": 21, "Sr": 4, "Y": 10}, "density_g_per_cm3": 3.433, "youngs_modulus_gpa": 73.737, "mean_coordination": 5.086, "mean_bond_length_angstrom": 2.037, "formation_energy_ev_per_atom": -3.281, "static_dielectric_constant": 9.697, "refractive_index": 1.659, "tauc_gap_ev": 6.155, "bulk_modulus_gpa": 48.068, "shear_modulus_gpa": 29.629, "electronic_dielectric_constant": 2.709, "hse06_gap_between_levels_at_gamma_ev": 5.723, "failures": [], "structure_from_the_learned_potential": {"cubic_cell_side_angstrom": 11.099, "positions_angstrom": {"O": [[4.116, 8.301, 2.86], [7.306, 3.997, 8.386], [6.424, 3.595, 5.914], [9.158, 3.312, 1.703], [9.032, 3.8, 6.255], [3.837, 10.345, 8.323], [5.414, 6.231, 9.331], [6.866, 6.649, 2.444], [2.185, 5.866, 4.848], [3.38, 1.556, 9.829], [6.487, 3.473, 2.233], [7.325, 7.575, 10.617], [9.926, 5.815, 1.418], [4.594, 3.243, 8.156], [8.23, 9.432, 6.323], [10.683, 8.407, 8.163], [9.426, 0.129, 3.797], [2.896, 8.323, 5.473], [10.222, 5.734, 7.638], [1.525, 6.904, 7.225], [0.309, 3.895, 0.393], [6.433, 11.078, 8.262], [7.701, 5.424, 4.645], [1.154, 4.165, 3.134], [0.0, 1.924, 9.348], [2.644, 10.401, 3.879], [5.553, 9.169, 6.492], [7.199, 7.228, 7.33], [6.71, 7.8, 4.76], [2.237, 2.06, 7.594], [6.82, 10.289, 3.416], [4.96, 0.544, 6.219], [0.452, 1.378, 5.649], [4.526, 4.424, 0.688], [8.43, 1.954, 9.328], [2.411, 3.159, 5.227], [2.406, 3.955, 9.533], [0.523, 10.335, 1.322], [1.138, 8.304, 3.402], [5.076, 1.78, 0.744], [9.201, 4.322, 10.345], [2.532, 1.751, 1.272], [0.62, 6.252, 9.555], [9.711, 0.014, 10.596], [8.864, 9.906, 1.655], [9.12, 7.41, 3.453], [9.82, 0.081, 8.007], [3.999, 6.227, 6.769], [4.662, 7.345, 0.396], [6.81, 3.389, 10.843], [3.693, 4.45, 3.219], [2.249, 6.402, 1.446], [2.583, 8.815, 10.036], [0.688, 9.713, 5.666], [0.456, 3.779, 6.874], [8.187, 2.818, 4.063], [10.106, 8.573, 11.059], [3.862, 10.623, 0.125], [10.583, 5.536, 5.002], [5.349, 8.91, 9.669], [7.792, 1.168, 2.019]], "Si": [[7.804, 3.913, 5.183], [7.028, 8.392, 6.262], [10.216, 10.027, 0.622], [9.927, 4.359, 0.768], [1.782, 9.213, 4.595], [8.176, 10.891, 2.819], [0.165, 6.943, 8.178], [3.188, 2.756, 8.758], [3.933, 9.672, 9.845], [5.762, 7.441, 10.32], [7.887, 2.69, 2.489], [10.327, 4.765, 6.325], [2.697, 6.809, 6.102], [1.363, 2.505, 6.293], [5.646, 3.289, 0.843], [3.653, 1.165, 0.283], [9.8, 1.03, 9.316], [2.411, 4.38, 4.165], [7.932, 3.466, 9.73], [7.673, 6.822, 3.838], [5.212, 10.545, 7.368]], "Sr": [[0.904, 0.993, 3.056], [8.468, 9.106, 8.915], [3.018, 6.358, 9.731], [1.229, 10.233, 8.171]], "Y": [[8.607, 7.592, 1.215], [4.898, 9.726, 4.234], [9.904, 10.751, 5.822], [5.908, 5.443, 7.429], [2.425, 8.633, 1.487], [0.224, 4.074, 9.234], [6.261, 2.066, 7.468], [2.348, 4.085, 1.22], [0.173, 6.34, 3.205], [4.662, 6.268, 2.257]]}}, "structure_relaxed_by_dft": {"cubic_cell_side_angstrom": 11.071, "positions_angstrom": {"O": [[4.082, 8.302, 2.837], [7.321, 3.96, 8.357], [6.402, 3.643, 5.9], [9.235, 3.188, 1.76], [9.039, 3.756, 6.212], [3.767, 10.367, 8.257], [5.467, 6.15, 9.409], [6.826, 6.645, 2.44], [2.259, 5.823, 4.879], [3.627, 1.678, 9.804], [6.583, 3.529, 2.162], [7.24, 7.708, 10.664], [9.845, 5.749, 1.483], [4.554, 3.396, 8.044], [8.156, 9.45, 6.296], [10.557, 8.384, 8.14], [9.424, 0.126, 3.756], [2.903, 8.308, 5.454], [10.167, 5.695, 7.613], [1.458, 6.944, 7.184], [0.307, 3.907, 0.387], [6.367, 0.016, 8.231], [7.759, 5.39, 4.587], [1.195, 4.124, 3.143], [0.074, 1.9, 9.324], [2.63, 10.411, 3.901], [5.497, 9.173, 6.456], [7.145, 7.267, 7.38], [6.655, 7.72, 4.791], [2.272, 2.059, 7.62], [6.837, 10.187, 3.396], [4.917, 0.583, 6.169], [0.487, 1.34, 5.67], [4.53, 4.404, 0.691], [8.476, 1.919, 9.333], [2.45, 3.124, 5.236], [2.39, 3.978, 9.535], [0.588, 10.288, 1.326], [1.152, 8.278, 3.378], [5.019, 1.75, 0.97], [9.107, 4.285, 10.396], [2.449, 1.758, 1.167], [0.609, 6.239, 9.515], [9.779, 11.011, 10.524], [8.884, 9.875, 1.616], [9.082, 7.443, 3.457], [9.809, 0.086, 7.954], [3.948, 6.295, 6.922], [4.536, 7.376, 0.374], [6.681, 3.184, 10.719], [3.74, 4.426, 3.222], [2.191, 6.363, 1.511], [2.497, 8.821, 9.954], [0.668, 9.642, 5.648], [0.484, 3.758, 6.868], [8.116, 2.742, 4.082], [10.171, 8.472, 0.011], [3.825, 10.618, 0.065], [10.616, 5.518, 4.987], [5.23, 8.838, 9.539], [7.737, 1.126, 2.0]], "Si": [[7.795, 3.895, 5.162], [6.97, 8.385, 6.26], [10.261, 9.955, 0.618], [9.892, 4.304, 0.812], [1.779, 9.191, 4.571], [8.173, 10.826, 2.787], [0.1, 6.932, 8.153], [3.218, 2.826, 8.737], [3.856, 9.666, 9.765], [5.701, 7.45, 10.319], [7.898, 2.636, 2.492], [10.327, 4.734, 6.296], [2.683, 6.817, 6.118], [1.397, 2.476, 6.305], [5.632, 3.251, 0.865], [3.661, 1.185, 0.284], [9.841, 1.009, 9.282], [2.458, 4.341, 4.169], [7.892, 3.395, 9.718], [7.649, 6.81, 3.83], [5.153, 10.549, 7.32]], "Sr": [[0.911, 1.024, 3.033], [8.382, 9.153, 8.9], [3.02, 6.388, 9.481], [1.183, 10.174, 8.098]], "Y": [[8.595, 7.57, 1.223], [4.863, 9.726, 4.196], [9.872, 10.7, 5.783], [5.901, 5.44, 7.464], [2.399, 8.578, 1.423], [0.205, 4.065, 9.226], [6.171, 2.098, 7.423], [2.347, 4.096, 1.186], [0.214, 6.311, 3.172], [4.633, 6.272, 2.251]]}}, "run_times": ["melt and quench on the learned potential PET-MAD-S 1.6 (with VASP's single points, to correct its pressure), 6 runs (96 to 104 atoms): 5,814 to 6,906 s each on 4 vCPUs (AMD EPYC).", "r²SCAN+rVV10 relaxation in VASP, 6 runs (96 to 104 atoms): 322 to 1,867 s each on 16 vCPUs (AMD EPYC, Intel Xeon).", "r²SCAN response to a field in VASP, 4 runs (96 to 104 atoms): 1,072 to 1,820 s each on 16 vCPUs (AMD EPYC, Intel Xeon).", "r²SCAN+rVV10 force constants in VASP, 4 runs (96 to 104 atoms): 803 to 1,236 s each on 16 vCPUs (AMD EPYC).", "r²SCAN+rVV10 elastic constants in VASP, 6 runs (96 to 104 atoms): 657 to 1,589 s each on 16 vCPUs (AMD EPYC, Intel Xeon).", "HSE06 levels in VASP, 4 runs (96 to 104 atoms): 234 to 418 s each on 16 vCPUs (AMD EPYC).", "r²SCAN optical spectrum in VASP, 4 runs (96 to 104 atoms): 538 to 1,116 s each on 16 vCPUs (AMD EPYC, Intel Xeon)."]}